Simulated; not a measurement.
{"formula": "La6Ag2C", "space_group": "P2_1/c", "property": "plasma frequency and Fermi velocity", "method": {"name": "r²SCAN", "program": "The DFT code and BoltzTraP2 26.3.1", "known_error": "In our tests on 28 metals, its plasma frequencies missed the measured ones by 13% in the median and were mostly too high, most of all in the magnets Fe and FeSn, at 1.7 and 2.6 times the measured."}, "notes": ["BoltzTraP2 interpolated the bands from 2061 irreducible k-points. The sums over the Fermi surface are at 300 K, without spin–orbit coupling. The plasma frequency is Drude's, unscreened. All electrons are taken to have one mean free path λ, which isn't calculated. Correlations that make electrons heavier are left out."], "values": {"plasma_frequency_eV": 1.87, "rms_fermi_velocity_1e5_m_per_s": 2.11, "resistivity_times_mean_free_path_1e-16_ohm_m2": 32.1, "lowest_plasma_frequency_eV": 1.67, "highest_plasma_frequency_eV": 1.96, "resistivity_times_mean_free_path_along_best_axis_1e-16_ohm_m2": 29.1, "resistivity_times_mean_free_path_along_worst_axis_1e-16_ohm_m2": 39.5}, "structure": {"cell": {"a": 6.97, "b": 7.528, "c": 12.611, "beta": 123.14}, "sites": [["La", "4e", 0.1235, 0.0204, 0.2367], ["La", "4e", 0.2259, 0.7046, 0.0491], ["La", "4e", 0.3573, 0.1815, 0.0521], ["Ag", "4e", 0.2988, 0.0868, 0.7478], ["C", "2a", 0, 0, 0]], "relaxed_in": "r²SCAN", "starting_structure": "a calculated one from the Alexandria database"}, "ground_state": {"method": "r²SCAN", "program": "dft", "energy_above_hull_meV_per_atom": 12, "magnetic_order": "none"}, "notes_on_the_results": {"notes": ["The plasma frequency is 1.67 eV at 19° from c and 1.96 across that direction, with a root mean square of 1.87. On their own k-mesh, these sums have 0.92 states per eV and atom at the Fermi level.", "The resistivity times λ is 29.1 × 10⁻¹⁶ Ω m² along b, 29.6 at 17° from the normal to the bc plane and 39.5 at 17° from c, with a harmonic mean of 32.1."]}, "run_times": {"this_property": ["r²SCAN single point with band energies, 10 runs (18 atoms, 90 k-points): from 27 s (bands at 45 k-points) to 2.5 min (bands at 1,031 k-points) on 16 vCPUs (AMD EPYC), summing to 14 min.", "BoltzTraP2, band interpolation and Boltzmann transport, 5 runs (18 atoms): from 3 s (14 bands, 45 irreducible k-points) to 27 s (14 bands, 2,061 irreducible k-points) on 4 vCPUs (AMD EPYC), summing to 43 s.", "Together these used 3.8 vCPU-hours."]}}